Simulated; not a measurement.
{"property": "segregation of a dopant, solute or vacancy to a planar fault", "host": "Ru", "host_structure": "hcp", "fault": "I1 stacking fault on (0 0 0 1)", "guest": "Ni on a site of Ru", "series": ["Guests on sites of Ru at the I1 stacking fault on (0 0 0 1) in hcp Ru"], "definition": "A segregation energy is that of the cell with the guest at a site, less that with it at the reference, 10.7 Å from the fault's middle. A negative one means that the fault binds the guest.", "method": "r²SCAN, with plane waves and PAW, in a fixed periodic cell of 132 sites, in which the faults lie 23 Å apart and the guest 9.4 Å from its images. The learned potential PET-MAD, which knows no charge, relaxed 15 starts, with the guest or its neighbours pushed off each site. r²SCAN relaxed every atom, from each ideal site, keeping each start's symmetry. The plane waves faded out smoothly about a cutoff of 480 eV, with Gaussian smearing of 0.2 eV, and energies are taken to zero width. It was relaxed on 4×4×1 k-points, and its energy is on 7×7×2. The DFT code's search for lower electronic states ran on each final structure, on the coarser mesh, and included magnetic ones. PBEsol and RPBE repeated the main sites as single points on r²SCAN's structures, at 360 and 360 eV. The structures were scaled by 0.996 for PBEsol and 1.011 for RPBE, which brings the pure host to that functional's own volume. There is no spin–orbit coupling, and no vibration or temperature. Neighbours are listed out to 3.22 Å, or to 1.22 times the nearest one's distance if that is more.", "known_errors": "No segregation energy has been checked directly. The changes that they imply in an intrinsic fault's energy missed their check against four measured alloys of Cu and Ag, with 5 to 10% of solute: all fell, as measured, but the median error was 75% (8 mJ/m²), and the three of Cu fell too far. Wider or longer cells, or denser k-meshes, moved the energies of ten substitutional solutes in nonmagnetic elemental metals by 0.005 eV (5%) on average, and at most by 0.02. Larger cells weren't tried in compounds. A search with three times the starts and no symmetry changed one of 13 cases drawn at random, none of them an interstitial, by over 0.01 eV. That was Ni in TiN, by 0.06, which can leave its site in several directions. A metal's expansion is an estimate, corrected by the finer mesh's stress and a guessed stiffness, and can differ by 0.05 Å from its relaxed structure's.", "doubts": ["Some of these results are doubtful; see the notes after them."], "segregation_energy_on_the_site_nearest_the_fault's_middle_eV": {"r2SCAN": -0.154, "PBEsol": -0.143, "RPBE": -0.147}, "agreement": "The methods agree on the sign. They span 0.011, or 7% of their mean size.", "sites": [{"height_ang": 0.0, "segregation_energy_eV": {"r2SCAN": -0.154, "PBEsol": -0.143, "RPBE": -0.147}, "r2SCAN": {"without_the_guest": {"stacking": "cubic", "neighbours_ang": "6 Ru at 2.673, 6 Ru at 2.704", "bader_charge_e": -0.01}, "neighbours_ang": "4 Ru at 2.649, 2 Ru at 2.655, 6 Ru at 2.718", "move_off_the_site_ang": 0.0, "bader_charge_e": 0.02, "segregation_on_the_coarser_mesh_eV": -0.141}}, {"height_ang": -2.17, "segregation_energy_eV": {"r2SCAN": -0.109, "PBEsol": -0.107, "RPBE": -0.104}, "r2SCAN": {"without_the_guest": {"stacking": "hexagonal", "neighbours_ang": "3 Ru at 2.622, 3 Ru at 2.673, 6 Ru at 2.704", "bader_charge_e": 0.0}, "neighbours_ang": "3 Ru at 2.624, 3 Ru at 2.674, 6 Ru at 2.692", "move_off_the_site_ang": 0.01, "bader_charge_e": 0.02, "segregation_on_the_coarser_mesh_eV": -0.094}}, {"height_ang": -4.28, "segregation_energy_eV": {"r2SCAN": 0.037}, "r2SCAN": {"without_the_guest": {"stacking": "hexagonal", "neighbours_ang": "3 Ru at 2.622, 3 Ru at 2.643, 6 Ru at 2.704", "bader_charge_e": 0.01}, "neighbours_ang": "3 Ru at 2.612, 3 Ru at 2.626, 6 Ru at 2.695", "move_off_the_site_ang": 0.01, "bader_charge_e": 0.02, "segregation_on_the_coarser_mesh_eV": 0.024}}, {"height_ang": -8.55, "segregation_energy_eV": {"r2SCAN": -0.043}, "r2SCAN": {"without_the_guest": {"stacking": "hexagonal", "neighbours_ang": "3 Ru at 2.641, 3 Ru at 2.649, 6 Ru at 2.704", "bader_charge_e": 0.0}, "neighbours_ang": "1 Ru at 2.627, 5 Ru at 2.636, 6 Ru at 2.695", "move_off_the_site_ang": 0.01, "bader_charge_e": 0.02, "segregation_on_the_coarser_mesh_eV": -0.049}}, {"height_ang": -10.68, "role": "the reference", "stands_at_eV": 0.0, "r2SCAN": {"without_the_guest": {"stacking": "hexagonal", "neighbours_ang": "6 Ru at 2.640, 6 Ru at 2.704", "bader_charge_e": 0.0}, "neighbours_ang": "3 Ru at 2.626, 3 Ru at 2.632, 6 Ru at 2.695", "move_off_the_site_ang": 0.0, "bader_charge_e": 0.02}}], "change_in_the_fault's_energy_for_each_percent_of_those_sites_mJ_per_m2": {"about": "It's an estimate for dilute guests spread at random, with no segregation. One part sums the energies on the 5 atomic planes of Ru nearest the fault, and is uncertain by about 5.4, from the reference alone. The other is from the fault's own stress, as each per cent changes the lattice by −0.059%, taken as alike along all axes.", "r2SCAN": -8.4, "its_parts": {"from_the_sites": -7.5, "from_the_lattice": -0.8}}, "relaxation_volume_at_the_reference_from_the_cell's_pressure_r2SCAN_ang3": -2.4, "clean_fault_r2SCAN": {"energy_mJ_per_m2": 353, "expansion_along_the_normal_ang": 0.04, "volume_for_each_site_ang3": 13.52}, "perfect_crystal_r2SCAN": {"space_group": "P6_3/mmc (194)", "unstrained_cell_to_which_the_indices_refer": {"a_ang": 2.704, "b_ang": 2.704, "c_ang": 4.263, "alpha": 90.0, "beta": 90.0, "gamma": 120.0}, "bulk_modulus_at_fixed_shape_and_sites_GPa": 338}, "structures_r2SCAN": {"about": "The atoms are those nearest the guest, in Å from it, with z along the fault's normal.", "cell_ang": [[8.113, -4.684, 0.0], [0.0, 9.368, 0.0], [-1.352, 0.781, 23.483]], "at_a_height_of_0.0_ang": ["Ni 0.000 0.000 0.000", "Ru 0.005 1.540 -2.155", "Ru 1.331 0.774 2.155", "Ru -1.331 -0.774 -2.155", "Ru -0.005 -1.540 2.155", "Ru -1.340 0.774 2.157", "Ru 1.340 -0.774 -2.157", "Ru 2.717 0.001 0.001", "Ru 1.358 -2.353 0.001", "Ru -2.717 -0.001 -0.001", "Ru -1.358 2.353 -0.001", "Ru 1.360 2.355 0.000", "Ru -1.360 -2.355 0.000", "Ru 2.697 -1.557 2.164", "Ru -2.697 1.557 -2.164", "Ru -0.004 3.122 2.164", "Ru 2.706 1.557 -2.164", "Ru -2.706 -1.557 2.164", "Ru 0.004 -3.122 -2.164", "Ru 0.007 -0.004 -4.274", "Ru -0.007 0.004 4.274", "Ru 1.347 -3.902 2.171", "Ru -1.347 3.902 -2.171", "Ru 2.711 -3.126 -2.170", "Ru 4.063 -0.784 -2.170", "Ru -4.063 0.784 2.170", "Ru -2.711 3.126 2.170", "Ru -4.056 -2.342 0.000", "Ru 0.000 4.684 0.000", "Ru -4.056 2.342 0.000"], "at_the_reference": ["Ni 0.000 0.000 0.000", "Ru -1.330 0.768 2.129", "Ru 1.332 0.774 -2.126", "Ru -0.005 -1.540 -2.126", "Ru 1.342 0.768 2.130", "Ru 0.006 -1.546 2.130", "Ru -1.341 0.774 -2.129", "Ru 2.695 0.000 0.001", "Ru 1.348 -2.334 0.001", "Ru -2.695 -0.001 0.000", "Ru -1.347 2.335 0.000", "Ru 1.347 2.335 0.001", "Ru -1.349 -2.334 0.001", "Ru 2.697 -1.557 -2.121", "Ru -2.696 -1.564 2.125", "Ru 0.006 3.117 2.125", "Ru -2.707 -1.558 -2.122", "Ru -0.004 3.123 -2.122", "Ru 2.708 -1.564 2.125", "Ru -0.009 0.005 -4.252", "Ru 0.005 -0.003 4.266", "Ru -4.052 0.778 2.126", "Ru -2.700 3.120 2.126", "Ru 4.054 0.784 -2.124", "Ru 1.348 -3.903 -2.124", "Ru -2.711 3.127 -2.124", "Ru 1.359 -3.909 2.128", "Ru -4.056 -2.342 0.001", "Ru 0.000 4.684 0.001", "Ru -4.056 2.342 0.002"]}, "notes_on_the_results": {"doubts": ["The two farthest sites differ by 0.043 eV, or 28% of the largest energy near the fault, so the reference is that uncertain."]}, "run_times": ["r²SCAN relaxation of the perfect crystal, in the DFT code (2 atoms): 19 s on 8 vCPUs (AMD EPYC).", "r²SCAN relaxation of a fault, with single points of it and of the perfect crystal, in the DFT code (11 atoms): 214 s on 16 vCPUs (AMD EPYC).", "a search of a guest's sites and forms on the learned potential PET-MAD (132 atoms): 61 s on 16 vCPUs (AMD EPYC).", "r²SCAN runs of the wide cell without a guest, in the DFT code, 2 runs (132 atoms): 208 to 324 s each on 16 vCPUs (AMD EPYC).", "r²SCAN relaxation and single point of a guest at one site, in the DFT code, 5 runs (132 atoms): 2,099 to 3,333 s each on 16 vCPUs (AMD EPYC).", "PBEsol search for the perfect crystal's volume, in the DFT code (2 atoms): 7 s on 8 vCPUs (AMD EPYC).", "PBEsol single points on r²SCAN's structures, in the DFT code, 3 runs (132 atoms): 599 to 1,016 s each on 16 vCPUs (AMD EPYC, Intel Xeon).", "RPBE search for the perfect crystal's volume, in the DFT code (2 atoms): 9 s on 8 vCPUs (AMD EPYC).", "RPBE single points on r²SCAN's structures, in the DFT code, 3 runs (132 atoms): 837 to 1,234 s each on 16 vCPUs (AMD EPYC, Intel Xeon)."]}